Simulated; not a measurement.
{"formula": "YCo3O6", "space_group": "C2/m", "property": "point defect", "of": {"defect": "Co vacancy", "site": ["Co", "2d", 0, 0.5, 0.5]}, "method": {"name": "HSE06 supercell at one k-point, with the atoms held where r²SCAN left them after a search in PBEsol, and corrected for its size", "program": "VASP 6.6.1, with our DFT code for the band gap and the permittivities, and pydefect 0.10.1 for the correction"}, "notes": ["VASP then ran HSE06 on six of the defect's structures and on the perfect cell, with the atoms held. Those are the states that were stable in r²SCAN or might become so, and the hybrid hasn't tested any other charge. The valence-band top is the perfect cell's highest level, moved by r²SCAN's step from its k-point to the true top, and the gap of 4.2 eV is HSE06's by our DFT code.", "The host's Co may turn high-spin beside a defect, which wasn't sought, so lower states may have been missed.", "The remaining notes are on the crystal's structure and ground state.", "The gap in r²SCAN is typically 20 to 30% too narrow, by our tests."], "caution": "Some of these results are doubtful; see the notes after them.", "structure": {"cell": {"a": 4.881, "b": 8.448, "c": 5.452, "beta": 107.28}, "sites": [["Y", "2a", 0, 0, 0], ["Co", "2d", 0, 0.5, 0.5], ["Co", "4h", 0, 0.1682, 0.5], ["O", "4i", 0.2277, 0, 0.6907], ["O", "8j", 0.2319, 0.3345, 0.6928]], "relaxed_in": "r²SCAN", "starting_structure": "a guess, made by putting other elements into another crystal's structure, and relaxing or resizing it with learned potentials"}, "values": {"stable_charges": null, "transition_levels": null}, "ground_state": {"method": "r²SCAN", "program": "our DFT code", "energy_above_hull_meV_per_atom": 5, "magnetic_order": "none"}, "notes_on_the_results": {"notes": ["Charges from +1 to −3 were calculated, in a supercell of 80 atoms whose images lie 9.8 Å apart. There, at one mean-value k-point, away from Γ, VASP relaxed 35 defect structures with PBEsol, and then, with r²SCAN, the best at each charge that the defect held. A relaxation stops, often at its first step in the second functional, once it is predicted to gain under 4 meV more in the first or 8 meV in the second, and that gain is counted. One that runs out of steps may have up to 50 meV left. The size correction (after Kumagai and Oba) uses a static permittivity of 11.2 to 11.6 by axis. Of two sites it is on the one that is lowest at a charge of −3, by 0.04 eV in PBEsol. Its other charges were started only there, and on another site its levels may differ.", "Its levels in HSE06 aren't settled, since not every run finished soundly.", "Counting from the valence-band top, the study from r²SCAN's energies, in the same gap, has (0/−1) at 1.97 eV; (−1/−2) at 2.49 eV; (−2/−3) at 2.91 eV.", "These further numbers aren't settled. By HSE06's own states, at 0, −1, −2 and −3, (0/−1) lies 1.53 eV above the valence-band top, (−1/−2) lies 1.62 eV above the valence-band top and (−2/−3) lies 2.05 eV above the valence-band top."], "on_the_method": {"known_error": "This sort of defect wasn't checked systematically, but donors' levels deeper than 0.1 eV were 0.3 eV from measured ones on average, and anion vacancies' 0.5 eV."}}, "run_times": {"this_property": ["Our DFT code, r²SCAN single point (10 atoms, 100 k-points): 6 s on 4 vCPUs (Intel Xeon).", "Our DFT code, HSE06 single point with band energies (10 atoms, 100 k-points, bands at 9 k-points): 79 s on 16 vCPUs (Intel Xeon).", "Our DFT code, r²SCAN single point with band energies (10 atoms, 180 k-points, bands at 4 k-points): 9 s on 4 vCPUs (Intel Xeon).", "Our DFT code, r²SCAN DFPT Γ-point phonons, permittivity and Born charges with their ground state (10 atoms, 180 k-points, further k-points of its own for the field's response): 33 s on 16 vCPUs (Intel Xeon).", "pydefect, finite-size charge corrections, 47 runs: 2 to 4 s each on 4 vCPUs, summing to 2.0 min.", "Its runs, timed or not, include those on the perfect crystal, and the semilocal search for the defect's structures."]}}